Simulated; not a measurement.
{"formula": "BaSrZnS3", "space_group": "Pnma", "property": "dielectric response", "method": {"name": "r²SCAN perturbation theory for the field, and r²SCAN+rVV10 finite displacements for the vibrations, at 0 K", "program": "dft", "known_error": "In our tests against measurements, in r²SCAN, electronic permittivities of main-group and closed-shell compounds were typically 4% too high (65 crystals), and static ones under 20 were 4% off (85, mostly measured at room temperature)."}, "notes": ["The indices and the reflectance, at normal incidence, hold well below the gap and above the vibrations, and the polarisability is by Clausius and Mossotti's relation. A single permittivity is a mean over directions, and the single index and the reflectance follow from the mean electronic permittivity. The principal indices are listed lowest first, and the birefringence is their spread.", "Tensors have x along a and y in the plane of a and b, and a Born tensor is that of the atom at its site's listed position, with a row for each direction of the field. An element's sites are numbered in the structure's order.", "The listed frequencies are harmonic, at Γ and transverse, with each degenerate set given once. Stability away from Γ wasn't calculated.", "The remaining notes are on the crystal's structure and ground state.", "The gap in r²SCAN+rVV10 is typically 20 to 30% too narrow, by our tests."], "structure": {"cell": {"a": 8.599, "b": 4.082, "c": 16.962}, "sites": [["Ba", "4c", 0.2411, 0.25, 0.0429], ["Sr", "4c", 0.078, 0.25, 0.7822], ["Zn", "4c", 0.1342, 0.25, 0.3636], ["S", "4c", 0.1827, 0.25, 0.2285], ["S", "4c", 0.3788, 0.25, 0.4207], ["S", "4c", 0.4981, 0.25, 0.897]], "relaxed_in": "r²SCAN+rVV10", "starting_structure": "a calculated one from the Open Quantum Materials Database"}, "values": {"static_permittivity": 11.4, "electronic_permittivity": 4.96, "ionic_permittivity": 6.48, "refractive_index": 2.23, "principal_refractive_indices": [2.221, 2.225, 2.238], "birefringence": 0.017, "reflectance_below_the_gap": 0.145, "electronic_polarisability_Å3_per_formula_unit": 20.2, "static_permittivity_tensor": [[11.2, 0, 0], [0, 11.5, 0], [0, 0, 11.6]], "electronic_permittivity_tensor": [[4.93, 0, 0], [0, 5.01, 0], [0, 0, 4.95]], "born_charges_e": [{"site": "Ba", "mean": 2.74, "tensor": [[2.84, 0, 0.05], [0, 2.29, 0], [0.15, 0, 3.08]]}, {"site": "Sr", "mean": 2.41, "tensor": [[2.44, 0, 0.37], [0, 2.62, 0], [0.45, 0, 2.17]]}, {"site": "Zn", "mean": 1.85, "tensor": [[1.64, 0, 0.07], [0, 2.19, 0], [0.09, 0, 1.72]]}, {"site": "S1", "mean": -2.3, "tensor": [[-2.2, 0, -0.02], [0, -2.09, 0], [0.03, 0, -2.61]]}, {"site": "S2", "mean": -2.36, "tensor": [[-2.56, 0, -0.11], [0, -2.1, 0], [-0.08, 0, -2.41]]}, {"site": "S3", "mean": -2.34, "tensor": [[-2.16, 0, -0.14], [0, -2.92, 0], [-0.14, 0, -1.96]]}], "infrared_active_frequencies_cm-1": [52, 72, 80, 88, 95, 104, 117, 121, 121, 124, 132, 141, 165, 167, 174, 182, 199, 202, 243, 247, 249, 253, 255, 282, 300, 316, 320], "permittivity_that_each_adds": [0.0, 0.01, 0.02, 0.01, 0.01, 0.01, 0.38, 0.11, 0.0, 0.04, 0.78, 0.44, 0.01, 0.05, 0.15, 1.76, 1.01, 0.76, 0.35, 0.14, 0.07, 0.0, 0.08, 0.09, 0.09, 0.07, 0.04], "other_optical_frequencies_cm-1": [42, 48, 51, 65, 65, 77, 79, 82, 83, 86, 91, 97, 98, 104, 105, 105, 120, 121, 130, 141, 152, 168, 171, 172, 172, 173, 177, 183, 185, 203, 220, 224, 243, 246, 248, 248, 252, 263, 288, 316, 323, 335], "highest_polar_longitudinal_frequency_cm-1": 336}, "ground_state": {"method": "r²SCAN+rVV10", "program": "dft", "energy_above_hull_meV_per_atom": 8, "magnetic_order": "none"}, "notes_on_the_results": {"notes": ["Of the 6.48 that the ions add to the mean permittivity, 1.76 comes from the vibration at 182 cm⁻¹ (kinetic energy 74% S and 20% Sr), 1.01 from that at 199 cm⁻¹ (78% S and 13% Zn) and 0.78 from that at 132 cm⁻¹ (33% Zn, 25% Sr, 22% S and 21% Ba). The lowest vibration that adds 0.1 or more is at 117 cm⁻¹ (43% Sr, 40% Zn and 13% S), and adds 0.38. The polar vibrations' mean frequency, weighted by what each adds and taken over inverse squares, is 170 cm⁻¹.", "The lowest optical vibration's kinetic energy is 68% Ba, 18% S and 13% Zn, and the highest one's 79% S and 17% Zn.", "The structure's symmetry forbids piezoelectricity."]}, "run_times": {"this_property": ["r²SCAN+rVV10 finite-difference Γ-point phonons with their ground state (24 atoms, 30 k-points): 5.1 min on 16 vCPUs (Intel Xeon).", "r²SCAN DFPT permittivity and Born charges with their ground state (24 atoms, 30 k-points, further k-points of its own for the field's response): 57 s on 16 vCPUs (AMD EPYC).", "Together these used 97 vCPU-minutes."]}}